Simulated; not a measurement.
{"formula": "K3TlNp2Te6", "space_group": "C2/m", "property": "band gap", "method": {"name": "HSE06, without phonons or spin–orbit coupling", "program": "dft", "known_error": "In our tests HSE06 left no gap in two magnets that are measured to have one of about 1 eV or more."}, "notes": ["The calculation keeps the crystal's symmetry, so it could miss a gap that needs orbitals or charges to order, or atoms to pair.", "The remaining notes are on the crystal's structure and ground state.", "A partly filled 5f shell has several states in r²SCAN, and a calculation can end in one that is up to 0.1 eV per atom above the lowest, with another gap and another ranking of the magnetic orders. In our tests, r²SCAN's volumes for metals with moments on uranium, plutonium or americium ran from 6% too small to 15% too large.", "The ground state's moments on neptunium are the spins alone, without the orbital moments that spin–orbit coupling brings. The real moments on neptunium, and their order, may be quite different, and in many such metals they vanish.", "DFT can miss strong correlation in the 5f bands of neptunium, so the real states at the Fermi level may be quite different.", "The ground state's band edges weren't searched for again with spin–orbit coupling, so its gap with that may be too wide. The ground state's two gaps alone don't show whether spin–orbit coupling has inverted the bands.", "r²SCAN+rVV10 can give a metal moments that are too large, or that the real one lacks, and can choose the wrong order."], "caution": "The crystal's structure or ground state is in some doubt; see the notes after the results.", "structure": {"cell": {"a": 7.955, "b": 13.763, "c": 8.493, "beta": 108.15}, "sites": [["K", "2a", 0, 0, 0], ["K", "4g", 0, 0.3436, 0], ["Tl", "2d", 0, 0.5, 0.5], ["Np", "4h", 0, 0.1679, 0.5], ["Te", "4i", 0.2139, 0, 0.7119], ["Te", "8j", 0.2483, 0.1787, 0.2836]], "relaxed_in": "r²SCAN+rVV10", "starting_structure": "a calculated one from the Alexandria database"}, "values": {"band_gap_eV": 0.0}, "ground_state": {"method": "r²SCAN+rVV10", "program": "dft", "energy_above_hull_meV_per_atom": 36, "band_gap_eV": 0.0, "band_gap_with_spin_orbit_eV": 0.21, "magnetic_order": "antiferromagnetic", "kind_of_order_is_decided_in_this_method": false}, "notes_on_the_results": {"notes": ["The remaining notes are on the crystal's structure and ground state.", "The magnetic order is undecided, since the lowest states are too close to rank with confidence."]}, "run_times": {"this_property": ["HSE06 single point with band energies, 4 runs (24 atoms, 12 k-points, bands at 9 k-points, spin-polarised): 23 to 35 min each on 32 vCPUs (Intel Xeon), summing to 2.0 h.", "PBEsol+U single point, 3 runs (24 atoms, 4 k-points, spin-polarised): 24 s to 3.3 min each on 4 vCPUs, summing to 5.0 min.", "PBEsol+U single point (24 atoms, 4 k-points, spin-polarised): 91 s on 16 vCPUs (Intel Xeon).", "PBEsol+U search for the lowest filling of the orbitals (24 atoms, 4 k-points, spin-polarised, light settings): 17 min on 4 vCPUs (Intel Xeon).", "Together these used 67 vCPU-hours."]}}